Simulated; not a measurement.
{"formula": "ZrSe2S", "space_group": "P2_1/m", "property": "large polarons", "method": {"name": "r²SCAN+rVV10, by Fröhlich's model and Feynman's solution of it, from the band masses, the Born charges and the vibrations at Γ, with the response to a field in r²SCAN", "program": "dft", "known_error": "In our tests on six simple semiconductors and halides, the electrons' coupling lay within 20% of the value that follows from measurements in five (listed by Devreese, arXiv:cond-mat/0004497) and was half of it in CuCl (whose measured phonon we took from memory), and holes, edges of d or f bands and compounds of Pb, Bi or Po weren't tested."}, "notes": ["Spin–orbit coupling is left out. Where an edge is made of the levels of Se, other than s levels, it can change that carrier's mass severalfold, and the other values change with the mass.", "Masses are in electron masses, at the polar phonons' energy from each band edge, and α is the Fröhlich coupling. The model leaves out short-range forces, which can trap a carrier whatever its α.", "Here k is in the reciprocal vectors of the cell that is given."], "caution": "Some of these results are doubtful; see the notes after them.", "values": {"electron_frohlich_coupling": null, "electron_polaron_binding_meV": null, "electron_polaron_mass_m_e": null, "hole_frohlich_coupling": 0.983, "hole_polaron_binding_meV": 27, "hole_polaron_mass_m_e": 1.8, "mean_longitudinal_polar_phonon_meV": 28}, "structure": {"cell": {"a": 5.288, "b": 3.709, "c": 9.36, "beta": 97.61}, "sites": [["Zr", "2e", 0.2167, 0.25, 0.3536], ["Se", "2e", 0.0512, 0.25, 0.8226], ["Se", "2e", 0.6108, 0.25, 0.8305], ["S", "2e", 0.7375, 0.25, 0.4497]], "relaxed_in": "r²SCAN+rVV10", "starting_structure": "a calculated one from the Open Quantum Materials Database"}, "ground_state": {"method": "r²SCAN+rVV10", "program": "dft", "energy_above_hull_meV_per_atom": 0, "magnetic_order": "none"}, "notes_on_the_results": {"notes": ["ε∞ is 9.06 and ε₀ is 13.0, and 1/ε∞ − 1/ε₀, as a mean over directions, is 0.0320. The longitudinal polar modes that screen most lie between 20 and 43 meV.", "Electrons, at the zone-boundary point k = (0.5, 0, 0): the conductivity mass is 0.32, and α uses ⟨√m⟩² = 0.62. Summed over the polar modes, α is 0.60, and with a mean phonon of 30 meV the length √(ħ/2mω) is 14.3 Å. The polaron is bound by 18.1 meV, and its mass is 0.38. With the band's anisotropy, the coupling adds to the polaron's mass, to first order, as α = 0.98 would in a round band. By direction and band, the masses run from about 0.12 to 4.6 or more, so one mass stands for them only roughly. None of these numbers for the electrons counts as a value, since in r²SCAN+rVV10 another valley, or a flat stretch of the band, lies within 0.05 eV of their edge, and the model leaves that out.", "Holes, at a point near k = (0.06, 0, 0.19): the conductivity mass is 1.3, and α uses ⟨√m⟩² = 2.2. Summed over the polar modes, α is 0.98, and with a mean phonon of 27 meV the length √(ħ/2mω) is 7.9 Å. The polaron is bound by 27.2 meV, and its mass is 1.8. With the band's anisotropy, the coupling adds to the polaron's mass, to first order, as α = 1.71 would in a round band. By direction and band, the masses run from about 0.54 to 17 or more, so one mass stands for them only roughly.", "Each band within 0.12 eV of an edge is calculated out to 0.4 Å⁻¹ from it, and interpolated smoothly between the calculated directions. The conductivity mass is from the carriers' mean squared speed in those bands, by Boltzmann's weights. Their kT is set to two fifths of the phonons' energy, so that a parabolic band's current would be carried at that energy.", "For the coupling and the range of masses, a band is taken as a parabola in each direction, which understates α and the polaron's mass where it flattens further out. Where it doesn't reach the phonons' energy, the parabola is fitted where it comes nearest to that, and is rough. In the coupling, a split-off band counts by its Boltzmann factor at 300 K, or is left out if it's over 0.04 eV away and flat in some direction. A polaron's mass is the conductivity mass times the factor that Feynman's whole solution gives for the ellipsoid that best fits its band.", "With so narrow a calculated gap, ε∞ and a light band's mass can be far off, and the polarons' values with them.", "The remaining notes are on the crystal's structure and ground state.", "At its size, the gap in r²SCAN+rVV10 is typically 20 to 40% too narrow, by our tests, and can be under half the real one."]}, "run_times": {"this_property": ["r²SCAN+rVV10 finite-difference Γ-point phonons with their ground state (8 atoms, 126 k-points): 70 s on 16 vCPUs (AMD EPYC).", "r²SCAN DFPT permittivity and Born charges with their ground state (8 atoms, 126 k-points, 840-point k-mesh for the density and further k-points of its own for the field's response): 2.1 min on 16 vCPUs (AMD EPYC).", "r²SCAN+rVV10 single point with band energies, 2 runs (8 atoms, 48 k-points): 8 s (bands at 196 k-points) and 9 s (bands at 105 k-points) on 16 vCPUs (AMD EPYC).", "r²SCAN+rVV10 single point with band energies (8 atoms, 48 k-points, bands at 1 k-point): 7 s on 4 vCPUs (AMD EPYC).", "r²SCAN+rVV10 single point with band energies (8 atoms, 48 k-points, bands at 197 k-points): 21 s on 4 vCPUs (Intel Xeon).", "Together these used 59 vCPU-minutes."]}}